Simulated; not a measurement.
{"property": "XPS core-level shifts at a defect", "host": "silicon", "formula": "Si", "space_group": "Fd-3m", "defect": "an interstitial Ir", "symbol": "Ir_i(-1)", "charge": -1, "series": ["Core-level shifts of Ir in silicon", "Core-level shifts of the host's atoms around an interstitial guest in silicon"], "method": "Every value is calculated by DFT, and not measured, in the plane-wave PAW program VASP 6.6.1. The cell has 216 sites, on a lattice from r²SCAN in our DFT code, with one mean-value k-point, a cutoff of 320 eV and the PAW files Ir and Si_GW. The start is the lowest state of this charge in an earlier search of many sites, shapes and spins, in r²SCAN and HSE06. Its relaxation is in the meta-GGA r²SCAN, as a closed shell. That state's bonds, charges and core levels are used to choose at most three atoms, within 5.5 Å of the defect. On that structure, r²SCAN, the screened hybrid HSE06 and the GGA PBEsol give each one's binding energy as the difference of two total energies (ΔSCF), without and with a whole core hole. Its electron leaves the cell, the valence electrons relax, and the atoms and the other core electrons are held. The hole has no spin, and there is no spin–orbit coupling. Such an energy holds a constant of the PAW file, so only its shift is given, from a reference in the same supercell. Our own code aligns each cell with the perfect one by its far atoms' core levels, and takes out the potential of a charged defect's images, as Kumagai and Oba's point charges (Phys. Rev. B 89, 195205) in the crystal's calculated static permittivity. The warm-ups start from neutral atoms' density, which in a charged cell draws a harmless warning from VASP's mixer (BRMIX).", "definitions": "A positive shift is to a higher binding energy. It's that between two peaks of one sample, with one Fermi level, in the limit of few defects. A defect that moves the Fermi level also moves all the peaks together, which isn't counted. A charged defect's own potential is counted, with no screening by free carriers or by a nearby defect of the other sign. The initial-state part is from the Kohn–Sham core level in the ground state, and the screening part is the rest, which is negative where the electrons screen the hole better than at the reference. The final state is the one that an SCF with a closed shell reached, and there are no satellites, widths or intensities. Few atoms lie beside a dilute defect, so a shift doesn't show that its peak could be seen. A small v is a vacancy.", "lab_check": "This method missed its lab check, whose mark was a mean miss of 25%. On 36 shifts of a host's atom with one or two known bonds changed, r²SCAN's mean miss was 0.63 eV, or 56% of the measured shifts' mean size (59% in HSE06 and 52% in PBEsol). Of the 34 that were measured at 0.3 eV or more, it gave 33 the right sign and 1 almost no shift, but it gave the smaller shift of Si–H in silicon the wrong sign. All are lines of O, C, Si, Ge or As, so no metal's line was checked, and none was measured at a lone defect in a bulk crystal. They are of the same bond at a surface, at an interface or in a film, where its strain, screening and charge differ. Our shift was too large in 13 of the 14 where our defect was charged (mostly O–H), and too small in 15 of the 22 where it was neutral. On 6 shifts between two forms of a guest, mostly in heavily doped or implanted samples, r²SCAN's mean miss was 2.55 eV (89%), with every sign right. Most of that miss is from two shifts in SiO₂ between forms of opposite charge, which it made about 2.5 times too large.", "known_error": "In our tests in r²SCAN, a cell about twice as large moved 35 shifts at 16 charged defects by a mean 0.02 eV (1.5% of their mean size) and at most 0.08, and 12 shifts at 6 neutral ones by a mean 0.04 eV (6%) and at most 0.15, at a deep defect in silicon. A cutoff of 600 eV with harder PAW files for the light elements moved 20 shifts by a mean 0.01 eV (0.7%). Like atoms' core levels in the perfect cells differ by up to 0.04 eV, and mostly by under 0.01, so a shift of under 0.1 eV means little. Searching 47 defects again, with three times the random moves, found a state that was over 0.1 eV lower at 5 of their 154 stable charges (3%), all in oxides.", "notes": ["With one k-point, atoms that should be alike beside a deep defect in silicon can differ in their places and shifts, and the most shifted of them is the one given. ", "Ir's PAW file holds its 5s and 5p shells frozen. It wasn't tested, but in our tests on gas molecules such files made W's and Pt's 4f shifts 31 and 4% larger than all-electron ΔSCF's in PySCF.", "In our tests on a few gas molecules, the frozen core of this PAW file for Si made Si 2p shifts about 10% larger than all-electron ΔSCF's in PySCF with bonds to F or Cl, and about 20% with bonds to O."], "lines": [{"line": "Ir 4f", "atom": "Ir1", "which": "the defect's own Ir", "neighbours_in_r²SCAN": "7 Si at 2.37 to 2.94 Å", "against": "the line of Ir_Si(-1) in the same crystal", "note": "With the hole in the reference the far atoms feel only part of the charge that they do of a hole in the perfect crystal (66% in PBEsol). So some charge may have fallen towards that hole, or another final state may lie close by, and this shift is less sure.", "shift_eV": {"r²SCAN": -0.58, "HSE06": -0.72, "PBEsol": -0.37}, "agreement_between_methods": "The three methods agree on the sign. They span 0.35 eV, or 63% of their mean size.", "parts_in_r²SCAN_eV": {"initial_state": -0.53, "screening": -0.05}, "alignment_and_images_included_in_r²SCAN_eV": 0.05, "reference_sites_in_r²SCAN": [{"neighbours": "4 Si at 2.29 to 2.34 Å"}]}, {"line": "Si 2p", "atom": "Si2", "which": "the Si whose bonds the defect changes most, or one of several such, which is on or near a site of its own, 2.4 Å from the nearest part of the defect", "neighbours_in_r²SCAN": "4 Si at 2.30 to 2.45 Å and 1 Ir at 2.37 Å", "against": "the line of Si in the perfect crystal", "shift_eV": {"r²SCAN": -0.44, "HSE06": -0.46, "PBEsol": -0.42}, "agreement_between_methods": "The three methods agree on the sign. They span 0.04 eV, or 9% of their mean size.", "parts_in_r²SCAN_eV": {"initial_state": -0.33, "screening": -0.11}, "alignment_and_images_included_in_r²SCAN_eV": -0.17, "reference_sites_in_r²SCAN": [{"neighbours": "4 Si at 2.36 Å"}]}], "structure_in_r²SCAN": {"shape": "One Ir lies between the sites, with 7 Si at 2.37 to 2.94 Å.", "largest_force_eV_per_Å": 0.04, "triplet_above_the_closed_shell_at_this_structure_and_k_point_eV": 0.75, "nearest_and_most_shifted_atoms": {"columns": "atom, x, y and z (Å from the defect's middle), and initial-state shift (eV; Ir 4f and Si 2p) from its own site in the perfect crystal, or for one of the defect's own atoms from its reference", "rows": ["Ir1 0.000 0.000 0.000 -0.53", "Si2 1.016 1.884 -1.018 -0.33", "Si3 1.001 -1.028 1.890 -0.31", "Si4 -1.890 -1.028 -1.002 -0.31", "Si5 2.369 0.393 0.387 -0.31", "Si6 -0.387 0.392 -2.369 -0.30", "Si7 -0.393 -2.377 0.391 -0.33", "Si8 -1.698 1.689 1.699 -0.17", "Si9 -0.377 3.155 0.376 -0.31", "Si10 -3.165 0.369 0.379 -0.32", "Si11 -0.378 0.370 3.166 -0.32", "Si12 3.701 -0.976 -0.965 -0.33", "Si13 0.965 -0.976 -3.703 -0.33", "Si14 0.967 -3.712 -0.968 -0.33", "Si15 2.319 -2.327 -2.319 -0.26", "Si16 3.674 1.749 1.760 -0.29"]}, "references": {"Ir_Si(-1)": "One Ir lies on a 4-fold site of Si, with 4 Si at 2.29 to 2.34 Å."}, "primitive_cell_Å": ["0.0000 2.7221 -2.7221", "-2.7221 -2.7221 0.0000", "0.0000 2.7221 2.7221"], "supercell_matrix": [[-3, -6, -3], [-3, 0, 3], [-3, 0, -3]], "nearest_image_Å": 16.3}, "run_times": ["r²SCAN relaxation in VASP, with core levels and a triplet's single point, 2 runs (216 to 217 atoms): 838 to 1,311 s each on 16 vCPUs (AMD EPYC, Intel Xeon).", "r²SCAN relaxation of the perfect cell in VASP, with core levels and Bader charges (216 atoms): 466 s on 16 vCPUs (AMD EPYC).", "r²SCAN single point in VASP, and its Bader charges in critic2 (216 atoms): 447 s on 16 vCPUs (Intel Xeon).", "r²SCAN single points without a core hole and with each, in VASP, from a semilocal warm-up, 3 runs (216 to 217 atoms): 488 to 1,403 s each on 16 vCPUs (AMD EPYC, Intel Xeon).", "HSE06 single point without a core hole, in VASP, from a semilocal warm-up, 3 runs (216 to 217 atoms): 1,251 to 1,382 s each on 16 vCPUs (AMD EPYC).", "HSE06 single point with a core hole, in VASP, from a semilocal warm-up, 4 runs (216 to 217 atoms): 870 to 1,739 s each on 16 vCPUs (AMD EPYC).", "PBEsol single points without a core hole and with each, in VASP, from a semilocal warm-up, 3 runs (216 to 217 atoms): 283 to 1,526 s each on 16 vCPUs (AMD EPYC, Intel Xeon).", "PBEsol single point without a core hole, in VASP, from a semilocal warm-up (216 atoms): 156 s on 16 vCPUs (AMD EPYC)."]}